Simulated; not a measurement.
{"formula": "ScAm3O6", "space_group": "R-3", "property": "relaxed structure and formation energy", "method": {"name": "r²SCAN", "program": "dft", "known_error": "On compounds of Pa to Cm in our tests, with or without rVV10, it missed over 50 measured formation enthalpies by 0.07 to 0.08 eV per atom and 147 volumes by 2.2% on average."}, "notes": ["DFT took every step of the relaxation. No distortion of lower symmetry was looked for, except any that an order of spins or orbitals brings, so the crystal may be unstable against one.", "The values with spin–orbit coupling rest on a further run, with no atom moved and the spins started along c. All the others leave it out. With Pa to Cm we haven't tested the coupling's effect on the formation energy against measurement, and it can differ much between functionals and between programs.", "The hull is built from a list of measured and predicted phases of these elements, in the same method. Most of those were relaxed by a learned potential and then loosely by DFT, which in a few left the potential's cell as it was.", "In our tests the cohesive energies of 22 transition metals missed by 0.4 eV per atom on average, and a compound carries its elements' errors in proportion.", "In our tests the cohesive energies of Th to Cm missed by up to 1 eV per atom.", "The density takes Am's mass number as 243.", "A label such as Sc1 counts that element's sites, in the structure's order.", "Our list of phases has no other structure of this formula, so none was compared.", "Nearly all the compounds of Am from which the hull is built are copies of like elements' compounds, so a missing competing phase is likelier than usual.", "A partly filled 5f shell has several states in r²SCAN, and a calculation can end in one that is up to 0.1 eV per atom above the lowest, with another gap and another ranking of the magnetic orders. In our tests against measurement, r²SCAN bound trivalent americium too weakly, by about 0.8 eV for each Am atom, and tetravalent by 0.4. So it can make americium divalent where it really isn't.", "The moments on americium are the spins alone, without the orbital moment. In trivalent americium, the usual kind, the orbital moment cancels the spin, so americium may really have no moment.", "Americium has no stable isotope, so this crystal is radioactive.", "With spin–orbit coupling a gap in r²SCAN is usually too narrow, so it needn't be nearer the real one than the gap without.", "r²SCAN can choose the wrong magnetic order, or give one to a crystal that really has none."], "structure": {"cell": {"a": 9.789, "c": 11.099}, "sites": [["Sc", "3a", 0, 0, 0], ["Sc", "3b", 0, 0, 0.5], ["Am", "18f", 0.0437, 0.2663, 0.2021], ["O", "18f", 0.0315, 0.1856, 0.8841], ["O", "18f", 0.0364, 0.2073, 0.4054]], "relaxed_in": "r²SCAN", "before_relaxation": {"source": "a guess, made by putting other elements into another crystal's structure, with its cell estimated from like compounds, by learned potentials and a fit to DFT's volumes", "space_group": "R-3", "cell": {"a": 9.712, "c": 11.261}, "sites": [["Sc", "3a", 0, 0, 0], ["Sc", "3b", 0, 0, 0.5], ["Am", "18f", 0.0408, 0.2667, 0.2059], ["O", "18f", 0.0276, 0.1838, 0.8821], ["O", "18f", 0.0281, 0.2068, 0.4045]]}}, "values": {"formation_energy_eV_per_atom": -3.34, "energy_above_hull_meV_per_atom": 36, "cohesive_energy_eV_per_atom": 6.13, "band_gap_eV": 0.23, "gap_is_direct": true, "least_direct_gap_eV": 0.23, "density_g_per_cm3": 9.41, "volume_Å3_per_atom": 15.35, "magnetic_order": "ferromagnetic", "kind_of_order_is_decided_in_this_method": true, "net_moment_μB_per_formula_unit": 18.0, "formation_energy_with_spin_orbit_eV_per_atom": -3.399, "band_gap_with_spin_orbit_eV": 0.0, "dimensions_of_bonding": 3, "is_polar": false, "nearest_neighbours_Å": {"Sc–O": 2.12, "Am–O": 2.32}, "neighbours": {"Sc1": "6 O at 2.12 Å [ScO₆ octahedron, angles 87 to 93°]", "Sc2": "6 O at 2.15 Å [ScO₆ octahedron, angles 82 to 98°]", "Am": "6 O at 2.32 to 2.44 Å", "O1": "1 Sc at 2.12 Å and 3 Am (1 at 2.34, 1 at 2.36 and 1 at 2.38 Å)", "O2": "1 Sc at 2.15 Å and 3 Am (1 at 2.32, 1 at 2.34 and 1 at 2.44 Å)"}, "shortest_distances_of_other_pairs_Å": {"Sc–Am": 3.3, "Am–Am": 3.58}, "lowest_mixture_of_other_formulas": [{"formula": "Am2O3", "space_group": "Ia-3", "share_of_atoms": 0.75, "formation_energy_eV_per_atom": -3.215}, {"formula": "Sc2O3", "space_group": "Ia-3", "share_of_atoms": 0.25, "formation_energy_eV_per_atom": -3.857, "structure_is_from": "the Materials Project"}], "energy_above_that_mixture_meV_per_atom": 36}, "notes_on_the_results": {"notes": ["Through its 6 O, each Sc shares edges with 6 Am, and corners with 6 Am. Through its 6 O, Am shares edges with 2 Sc and 4 Am, and corners with 2 Sc and 4 Am (Am–O–Am 116 to 126°).", "The formation energy is relative to hcp Sc (ferromagnetic in r²SCAN, unlike the real metal; the moments lower that metal by about 40 meV per Sc atom), distorted double hcp Am (antiferromagnetic in r²SCAN, unlike the real metal) and O₂ molecules.", "The relaxed crystal is itself among the listed phases, one built by analogy with a form of Ho₃ScO₆.", "The band gap is direct, at Γ. Both edges of the gap belong to the majority spin. The conduction bands are as low at a point near k = (0.32, 0.2, 0.33), to within 0.01 eV. r²SCAN puts the filled 5f levels of americium too high and the empty ones too low, so the real gap may be much wider than r²SCAN's, as it was by 1.5 to 2 eV in our tests of three dioxides. Here k is in the reciprocal axes of the conventional cell.", "With spin–orbit coupling any gap is at most 0.03 eV."]}, "run_times": {"relaxation_and_ground_state": ["r²SCAN single point (20 atoms, 32 k-points, spin-polarised): 2.5 min on 4 vCPUs (Intel Xeon).", "r²SCAN single point, 14 runs (spin-polarised): from 19 s (20 atoms, 81 k-points, light settings) to 2.5 min (40 atoms, 50 k-points, light settings) on 16 vCPUs, summing to 17 min.", "r²SCAN relaxation (20 atoms, 128 k-points, spin-polarised, 8 steps): 4.5 min on 16 vCPUs (Intel Xeon).", "r²SCAN single point with band energies, 3 runs (20 atoms, spin-polarised): from 70 s (54 k-points, bands at 13 k-points) to 91 s (128 k-points, bands at 26 k-points) on 16 vCPUs (Intel Xeon), summing to 4.2 min.", "r²SCAN+SOC single point with band energies (20 atoms, 54 k-points, bands at 13 k-points): 6.3 min on 16 vCPUs (Intel Xeon).", "Together these used 8.6 vCPU-hours."]}}